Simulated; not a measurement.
{"formula": "BiTeCl", "space_group": "P6_3mc", "property": "relaxed structure and ground state", "method": {"name": "PBE", "program": "VASP 6.6.1", "in_general": "The crystal is relaxed with density functional theory in VASP, a plane-wave PAW code, using PBE, a GGA functional, with spin. DFT starts from a learned potential's guess (PET-MAD or PET-OMat) where that lies near the starting structure, and from the starting structure too where the guess goes far. A few collinear magnetic orders are tried wherever a moment survives, and the relaxation keeps the starting symmetry unless such an order lowers it. All this is at 0 K, for perfectly ordered crystals, without zero-point energy, spin–orbit coupling, a Hubbard U or long-range dispersion forces. VASP gives the energies, forces and stresses, and our own optimiser moves the atoms and the cell, with the stress corrected for the finite cutoff.", "caveats": ["Spin–orbit coupling, which is left out, may narrow or close this gap. In our tests on 266 insulators with bismuth, pooled over methods from PBE and r²SCAN to hybrids and G₀W₀, it took 0.45 eV off the gap in the median, and up to 1.7."]}, "values": {"volume_Å3_per_atom": 37.41, "density_g_per_cm3": 5.5, "formation_energy_eV_per_atom": -0.617, "band_gap_eV": 1.49, "least_direct_gap_eV": 1.61, "magnetic_order": "none"}, "structure": {"cell": {"a": 4.305, "c": 13.983}, "sites": [["Bi", "2b", "1/3", "2/3", 0], ["Te", "2b", "1/3", "2/3", 0.3741], ["Cl", "2a", 0, 0, 0.1185]], "relaxed_in": "PBE", "starting_structure": "a calculated one from the Materials Project", "before_relaxation": {"space_group": "P6_3mc", "cell": {"a": 4.284, "c": 13.09}, "sites": [["Bi", "2b", "1/3", "2/3", 0], ["Te", "2b", "1/3", "2/3", 0.3668], ["Cl", "2a", 0, 0, 0.126]]}}, "notes_on_the_results": {"notes": ["Relaxed BiTeCl: space group P6_3mc, 6 atoms in the primitive cell, 37.41 Å³ per atom, 5.50 g/cm³", "Neighbours: Bi has 3 Cl at 2.99 Å and 3 Te at 3.05 Å. Te has 3 Bi at 3.05 Å. Cl has 3 Bi at 2.99 Å.", "The strongest bonds, judged by their lengths, form layers, and the shortest contact between those is Te–Cl at 4.35 Å.", "Formation energy: −0.617 eV per atom, from rhombohedral Bi (space group R-3m), trigonal Te (space group P3_121) and Cl₂ molecules.", "Magnetism: no moments survive from a start with parallel spins.", "Band gap (PBE): 1.49 eV, indirect, from a point near k = (0.06, 0.05, 0) to Γ. At their nearest, the two edges' k-points lie 0.16 Å⁻¹ apart. The least direct gap is 1.61 eV, at Γ. Spin–orbit coupling, which is left out, may narrow or close this gap. In our tests on 266 insulators with bismuth, pooled over methods from PBE and r²SCAN to hybrids and G₀W₀, it took 0.45 eV off the gap in the median, and up to 1.7. Here k is in the reciprocal axes of the conventional cell."]}, "run_times": {"this_calculation": ["VASP, PBE single point (6 atoms, 50 k-points, spin-polarised, light settings): 40 s on 16 vCPUs (AMD EPYC).", "The learned potential PET-OMat, finite-difference Hessian to precondition DFT's relaxation, 3 runs (6 atoms): 7 to 8 s each on 4 vCPUs (AMD EPYC), summing to 23 s.", "VASP, PBE relaxation, 3 runs (6 atoms): from 73 s (147 k-points, 3 steps) to 4.5 min (50 k-points, 6 steps) on 16 vCPUs (AMD EPYC), summing to 7.5 min.", "VASP, PBE single point with band energies (6 atoms, 54 k-points, bands at 74 k-points): 50 s on 16 vCPUs (AMD EPYC).", "Together these used 2.4 vCPU-hours."]}}